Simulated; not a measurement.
{"formula": "Li2TiF6", "space_group": "P4_2/mnm", "property": "Seebeck coefficient against doping and temperature", "of": {"carriers": "holes"}, "method": {"name": "Boltzmann equation at a constant relaxation time, on r²SCAN's bands with spin–orbit coupling", "program": "The DFT code and BoltzTraP2 26.3.1", "known_error": "In our only tests with gaps over 1 eV in r²SCAN, on three oxides and TiCoSb, whose gaps reach 2.2 eV, it fell short of all 14 measured coefficients, typically by a third. Our checks add no k-points between the lines that a note describes, so a value can occasionally be off by several times what they show, above all where many bands cross near an edge, as in a supercell."}, "notes": ["Each mass is that of one parabolic band with as many holes and the same conductivity or Seebeck coefficient.", "The values without an axis are for grains of all orientations side by side.", "While one sign of carrier conducts, the coefficient depends on how the relaxation time changes with energy, and not on its length. The second set of values has scattering in proportion to the density of states, which in doped crystals missed measurements by more, nearly always falling short, and sometimes had the wrong sign.", "Doping only moves the Fermi level in the static crystal's bands, which is crude at 10²¹ per cm³. Phonon drag and polarons are left out, and whether the crystal can be so doped or so heated isn't calculated.", "The remaining notes are on the crystal's structure and ground state.", "The gap of a halide in r²SCAN is typically 25 to 35% too narrow, by our tests."], "caution": "Some of these results are doubtful; see the notes after them.", "structure": {"cell": {"a": 4.623, "c": 8.876}, "sites": [["Li", "4e", 0, 0, 0.3384], ["Ti", "2a", 0, 0, 0], ["F", "4f", 0.2874, 0.2874, 0], ["F", "8j", 0.3056, 0.3056, 0.3452]], "relaxed_in": "r²SCAN", "starting_structure": "a measured one from the Crystallography Open Database"}, "values": {"net_doping_per_cm3": [1e+18, 1e+19, 1e+20, 1e+21], "seebeck_coefficient_microvolt_per_K": {"300 K": [662, 464, 270, 103], "600 K": [760, 562, 365, 181], "900 K": [817, 619, 421, 229]}, "seebeck_coefficient_with_scattering_by_density_of_states_microvolt_per_K": {"300 K": [608, 410, 216, 51], "600 K": [694, 496, 299, 115], "900 K": [750, 552, 354, 163]}, "seebeck_coefficient_by_axis_microvolt_per_K": {"a": {"300 K": [665, 467, 273, 109], "600 K": [766, 567, 371, 187], "900 K": [823, 624, 427, 235]}, "c": {"300 K": [654, 456, 261, null], "600 K": [742, 544, 347, 162], "900 K": [797, 599, 401, 209]}}, "conductivity_over_relaxation_time_1e18_per_ohm_m_s": {"300 K": [0.0068, 0.068, 0.67, 5.7], "600 K": [0.0053, 0.053, 0.52, 4.7], "900 K": [0.0039, 0.039, 0.39, 3.6]}, "conductivity_over_relaxation_time_by_axis_1e18_per_ohm_m_s": {"a": {"300 K": [0.0074, 0.074, 0.73, 6.4], "600 K": [0.006, 0.059, 0.59, 5.4], "900 K": [0.0046, 0.046, 0.45, 4.2]}, "c": {"300 K": [0.0056, 0.056, 0.55, null], "600 K": [0.0039, 0.039, 0.39, 3.3], "900 K": [0.0027, 0.027, 0.27, 2.4]}}, "fermi_level_below_the_valence_band_top_eV": {"300 K": [-0.14, -0.08, -0.01, 0.08], "600 K": [-0.33, -0.22, -0.09, 0.04], "900 K": [-0.56, -0.39, -0.21, -0.02]}, "conductivity_mass_in_electron_masses": {"300 K": [4.2, 4.2, 4.2, 4.9], "600 K": [5.3, 5.3, 5.4, 6.0], "900 K": [7.2, 7.2, 7.2, 7.8]}, "seebeck_mass_in_electron_masses": {"300 K": [3.7, 3.7, 3.7, 3.7], "600 K": [3.9, 3.9, 4.0, 4.1], "900 K": [4.1, 4.1, 4.1, 4.1]}, "highest_power_factor_over_relaxation_time_1e10_W_per_m_K2_s": {"300 K": 6.7, "600 K": 15, "900 K": 19}, "doping_at_that_power_factor_per_cm3": {"300 K": 5e+20, "600 K": 1e+21, "900 K": 1e+21}, "seebeck_coefficient_at_that_power_factor_microvolt_per_K": {"300 K": 152, "600 K": 181, "900 K": 229}, "gap_of_these_bands_eV": 5.1}, "ground_state": {"method": "r²SCAN", "program": "dft", "energy_above_hull_meV_per_atom": 0, "magnetic_order": "none"}, "notes_on_the_results": {"notes": ["The bands have a gap of 5.10 eV, against a gap of 5.11 eV without spin–orbit coupling.", "Within 0.3 eV of their top, the valence bands have maxima at Γ (one valley).", "The sums count the calculated bands' states within 1.2 eV of the band edges, with BoltzTraP2's limit on the Fermi function's argument (fd._FD_XMAX) set to 60. For the second set, our script finds the mean squared velocity at each energy in bins of 0.005 meV, on up to eight randomly shifted k-meshes.", "BoltzTraP2 interpolated the bands from 140 k-points that symmetry leaves distinct, and misses further points near the edges by about 1 meV. The crystal's lattice planes lie up to 8.9 Å apart, so each k-point near a band edge was put on a line of 12 across the zone, at right angles to those planes. As a check, the sums were repeated with lines of half as many, and with a Fourier series that is smoother from one line to the next, each time with other random shifts. That changes the given tables of Seebeck coefficients and conductivities by 5% or less, with a coefficient's size taken as at least 86 μV/K and at most 500. Any that it changes by over 5%, or doesn't give, is null, as is an axis's coefficient wherever its conductivity is. So is any mass or power factor that rests on one, or itself changes by over 10%, or whose best doping isn't settled.", "The highest power factor is sought among the dopings of 10¹⁷ to 10²¹ per cm³ that give the coefficient the carriers' own sign, and leave the Fermi level within 0.5 eV of the gap. At 600 and 900 K it is still rising at one of those limits."]}, "run_times": {"this_property": ["r²SCAN+SOC single point with band energies, 2 runs (18 atoms, 75 k-points): 7 s (bands at 34 k-points) and 10 s (bands at 30 k-points) on 16 vCPUs (AMD EPYC).", "r²SCAN+SOC single point with band energies (18 atoms, 75 k-points, bands at 110 k-points): 24 s on 16 vCPUs (Intel Xeon).", "BoltzTraP2, band interpolation and Boltzmann transport, 3 runs (18 atoms, 22 bands): from 21 s (140 irreducible k-points) to 43 s (77 irreducible k-points) on 4 vCPUs (AMD EPYC), summing to 1.7 min.", "BoltzTraP2, band interpolation and search for valleys (18 atoms, 22 bands, 36 irreducible k-points): 2 s on 4 vCPUs (AMD EPYC).", "Together these used 18 vCPU-minutes."]}}